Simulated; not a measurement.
{"step": "Ge–H → bare Ge + H in a nearby bond, in a cell of charge −1", "site": "a dangling bond on Ge, backed by three Ge", "place": "1.5 Å into the Ge from interface 2, Ge(001) under GeO₂", "stack": "GeO₂ on Ge(001)", "series": ["H that leaves one passivated site, to end in a nearby bond (at H102, a dangling bond on Ge, backed by three Ge) in a stack of GeO₂ on Ge(001), by the charge", "the step X–H → bare X + H in a nearby bond, in a cell of charge −1 (X is the site's own atom), at the dangling bonds in a stack of GeO₂ on Ge(001)"], "model": "The clean cell has 193 atoms and is 11.4 × 11.4 Å in the plane. It repeats 18 Å of Ge and 11 Å of amorphous GeO₂, with no vacuum. In the plane the Ge has r²SCAN's lattice constant (a = 5.677 Å). The film is one small, fully bonded network of about 3.6 g/cm³, which stands in for the glass. The channel's atoms with one, two and three bonds to O number 4, 4 and 0 at interface 1, and 1, 4 and 3 at interface 2. The cell is one of 48 networks that were annealed by switching bonds under a model of springs, with six H atoms on chosen sorts of site. The learned potential PET-MAD relaxed the lowest, and r²SCAN chose among eight for a low energy, a clean gap, a small field in the channel and a usual density. The cell was aged until 47 anneals and pushes with PET-MAD proposed nothing that r²SCAN put 0.01 eV lower. r²SCAN then relaxed its atoms and its period. A real interface has many local structures, and this is only one.", "method": "Plane-wave PAW DFT in our DFT code, with waves that fade out about a cutoff of 510 eV and end at 561, the one k-point (¼, ¼, ¼) and 0.01 eV of Gaussian smearing. A model of springs sketched routes for this step, with its possible partners and the sides from which they meet. A learned potential followed those, and proposed 3 routes. The meta-GGA r²SCAN took a single point at each one's top, and relaxed the ends of each, with all atoms free in a fixed lattice. It ran a climbing-image nudged elastic band of five inner images on 1 of them. The screened hybrid HSE06 then relaxed that route's ends and band again. The values in the double range-separated hybrid HISS are single points on HSE06's structures. A charge's periodic images are removed by this study's own solution of Komsa and Pasquarello's model for layered dielectrics. A band edge is the bulk's in the same functional, lined up by the potential in its layer. Every functional's start, top and end were solved with a search for lower electronic states. This is one step at one site of one model, and another mechanism can be lower. The energies have no vibrations, tunnelling or temperature.", "known_errors": "Against 10 measured activation energies of H₂'s reaction with dangling bonds and of the H's loss, with zero-point terms, HSE06 was 0.35 eV off on average (16% of their size). That missed our marks, but beat predicting no change between like cases. The others' mean misses were: HISS 0.36 eV (17%), r²SCAN 0.39 eV (18%). At the Si and Ge of a channel, its barriers counted from H₂ in the gas were on average 0.33 eV too low (21%), and its energies to free an H atom 0.48 eV too high (18%). Some of the measured barriers count from H₂ dissolved in the oxide, which could move that first error by 0.1 eV (6%) either way. Those are all in Si, SiGe, SiC or SiO₂, and no other material's, passivant's or step's energy was checked. This stack's HSE06 barrier for holes from Ge into amorphous GeO₂, as a mean over its interfaces, is 0.64 eV (16%) under the median of 3 laboratories' measurements, which span 0.9 eV. In 162 cases drawn at random, a wider search from another seed found a top over 0.1 eV lower in r²SCAN for 11, by up to 1.05 eV (65% of its barrier). In 124 cases, VASP's r²SCAN barrier on the same structures differed by 0.01 eV on average (0.9%).", "notes": ["In HSE06 and r²SCAN H194 ends on Ge3 alone, and not midway in a bond.", "In r²SCAN another route's end, with the products placed otherwise, lies 0.48 eV under this one's, so the barrier from there is that much higher.", "In HSE06, HISS and r²SCAN the start has an electron in the stack's own bands, or on atoms further from the site. Its energy then may depend on this thin cell, so no barrier or reaction energy uses it."], "conventions": "The reaction energy is the end's less the start's. Each is this route's own local minimum, with the reactants or the products side by side, and their lowest form can lie well under it. Atoms keep their numbers in the clean stack, but for added ones and the site's own H, which follow those, and z runs across the layers. Each near atom is given in one periodic image, so a bond may cross the cell's edge. An IAO charge is an atom's charge in our DFT code's intrinsic atomic orbitals. This thin cell's gap is wider than the bulk's, so it can hold a carrier on atoms that it would leave in a thick layer.", "bonds_in_HSE06": {"broken": ["Ge3–Ge11", "Ge4–H194"], "formed": ["Ge3–H194"]}, "reverse_barrier_eV": {"HSE06": 0.28, "HISS": 0.31, "r²SCAN": 0.31}, "eV over the neutral passivated site alone and an electron at the conduction edge of Ge": {"top": {"HSE06": 1.68, "HISS": 1.89, "r²SCAN": 1.72}, "end": {"HSE06": 1.41, "HISS": 1.58, "r²SCAN": 1.41}}, "paths": {"HSE06": {"distance_along_it_angstrom": [0.0, 0.61, 1.26, 1.93, 2.53, 3.24, 3.92], "uncorrected_energy_eV": [0.0, 0.11, 0.51, 0.97, 1.3, 1.09, 1.02], "lengths_angstrom": {"Ge3–Ge11": [2.49, 2.48, 2.47, 2.47, 2.58, 2.85, 3.13], "Ge3–H194": [3.21, 3.11, 2.9, 2.46, 1.84, 1.58, 1.56], "Ge4–H194": [1.52, 1.53, 1.56, 1.6, 1.82, 2.63, 2.99], "Ge12–H194": [4.75, 4.51, 4.1, 3.5, 3.05, 2.82, 2.91]}}, "r²SCAN": {"distance_along_it_angstrom": [0.0, 0.59, 1.3, 1.85, 2.51, 3.19, 3.86], "uncorrected_energy_eV": [0.0, 0.1, 0.53, 0.91, 1.26, 1.04, 0.95], "lengths_angstrom": {"Ge3–Ge11": [2.49, 2.48, 2.47, 2.47, 2.6, 2.84, 3.11], "Ge3–H194": [3.21, 3.11, 2.87, 2.52, 1.82, 1.58, 1.56], "Ge4–H194": [1.51, 1.53, 1.57, 1.59, 1.85, 2.62, 2.99], "Ge12–H194": [4.75, 4.51, 4.05, 3.57, 3.06, 2.85, 2.92]}}}, "hydrogen's_vibrations_in_r²SCAN": {"moving_atoms_with_all_others_held": ["H194"], "harmonic_modes_per_cm": {"start": [527, 617, 2184], "top": ["263i", 485, 1039], "end": [570, 647, 1972]}, "zero_point_energy_to_add_eV": {"barrier": {"H": -0.112, "D": -0.079}, "reverse_barrier": {"H": -0.103, "D": -0.073}, "reaction_energy": {"H": -0.009, "D": -0.006}}}, "rates": {"about": "Estimates as (kT/h) exp(−barrier/kT), with any zero-point term above, and with no entropy or tunnelling. They are for atoms that already lie as at that end, so the supply of a reactant isn't in them. A barrier under 0.15 eV has none, nor has a path with no top between its ends, or an end that is held or that lies over a dip. The isotope ratio is from the harmonic partition functions of the modes above. An error of 0.1 eV is a factor of 18 at 125 °C, and of 6 at 400 °C.", "reverse at 125 °C": {"log10_per_second": {"HSE06": 10.7, "HISS": 10.3, "r²SCAN": 10.3}, "spread_in_decades": 0.4, "rate_over_that_with_D_for_every_moving_H": 2.5}, "reverse at 400 °C": {"log10_per_second": {"HSE06": 11.8, "HISS": 11.6, "r²SCAN": 11.6}, "spread_in_decades": 0.2, "rate_over_that_with_D_for_every_moving_H": 1.8}}, "electrons_in_HSE06": {"gap of Ge, eV": 0.67, "start": {"iao_charges": {"H194": -0.03, "Ge4": 0.09, "Ge3": -0.05, "Ge12": -0.07}, "hirshfeld_spins": {"Ge128": 0.05, "Ge3": 0.04, "Ge4": 0.04, "Ge10": 0.03}}, "top": {"iao_charges": {"H194": -0.03, "Ge4": 0.02, "Ge3": -0.03, "Ge12": -0.08}, "hirshfeld_spins": {"Ge10": 0.15, "H194": 0.14, "Ge11": 0.12, "Ge3": 0.1}, "localised orbitals over the valence edge of Ge": [{"eV": -0.32, "spin": "down", "filling": 1.0, "largest_shares": {"Ge4": 0.24, "Ge15": 0.07, "Ge10": 0.06, "Ge3": 0.05}}, {"eV": 0.39, "spin": "up", "filling": 1.0, "largest_shares": {"Ge10": 0.13, "H194": 0.12, "Ge11": 0.1, "Ge3": 0.06}}, {"eV": 1.08, "spin": "down", "filling": 0.0, "largest_shares": {"H194": 0.11, "Ge10": 0.1, "Ge11": 0.09, "Ge3": 0.06}}]}, "end": {"iao_charges": {"H194": -0.03, "Ge4": 0.0, "Ge3": -0.06, "Ge12": -0.09}, "hirshfeld_spins": {"Ge11": 0.34, "Ge8": 0.06, "Ge14": 0.06, "Ge12": 0.05}, "localised orbitals over the valence edge of Ge": [{"eV": -0.2, "spin": "up", "filling": 1.0, "largest_shares": {"Ge4": 0.26, "Ge3": 0.06, "Ge15": 0.06, "Ge10": 0.05}}, {"eV": -0.13, "spin": "down", "filling": 1.0, "largest_shares": {"Ge4": 0.23, "Ge3": 0.06, "Ge10": 0.05, "Ge15": 0.05}}, {"eV": 0.78, "spin": "down", "filling": 0.0, "largest_shares": {"Ge11": 0.27, "Ge8": 0.06, "Ge14": 0.06, "Ge12": 0.05}}]}}, "ends_in_HSE06": {"start": [{"atom": "H194", "bonds_angstrom": {"Ge4": 1.517}}, {"atom": "Ge4", "bonds_angstrom": {"H194": 1.517, "Ge15": 2.456, "Ge10": 2.48, "Ge3": 2.532}, "bond_angles_degrees": [102.2, 103.8, 107.3, 112.4, 113.0, 118.5]}, {"atom": "Ge3", "bonds_angstrom": {"Ge11": 2.488, "Ge12": 2.498, "Ge4": 2.532, "Ge128": 2.605}, "bond_angles_degrees": [99.5, 101.5, 101.9, 111.9, 115.4, 123.7]}, {"atom": "Ge12", "bonds_angstrom": {"Ge2": 2.424, "Ge20": 2.464, "Ge17": 2.466, "Ge3": 2.498}, "bond_angles_degrees": [102.3, 102.8, 105.8, 108.6, 111.8, 124.7]}], "end": [{"atom": "H194", "bonds_angstrom": {"Ge3": 1.559}}, {"atom": "Ge4", "bonds_angstrom": {"Ge15": 2.512, "Ge10": 2.518, "Ge3": 2.568}, "bond_angles_degrees": [95.8, 96.0, 111.4]}, {"atom": "Ge3", "bonds_angstrom": {"H194": 1.559, "Ge128": 2.539, "Ge12": 2.549, "Ge4": 2.568}, "bond_angles_degrees": [86.5, 86.6, 89.2, 114.1, 121.7, 123.5]}, {"atom": "Ge12", "bonds_angstrom": {"Ge2": 2.452, "Ge20": 2.468, "Ge17": 2.476, "Ge3": 2.549}, "bond_angles_degrees": [99.0, 100.8, 101.0, 105.3, 106.9, 140.7]}]}, "near_atoms_in_HSE06_angstrom": {"start": {"H194": [0.47, 1.77, -0.45], "Ge4": [-0.02, 1.62, 0.98], "Ge3": [-1.85, -0.12, 0.72], "O173": [2.05, -0.56, -1.81], "O184": [1.13, -2.69, -0.38], "Ge15": [1.87, 0.82, 2.33], "Ge12": [-0.95, -1.9, 2.22], "Ge128": [-2.64, -0.55, -1.72], "O163": [-1.3, -0.53, -2.88], "Ge111": [2.59, -1.74, -0.64], "Ge2": [0.4, -3.5, 1.01], "Ge20": [0.52, -0.63, 3.74], "O162": [2.54, 2.29, -1.65], "Ge113": [2.73, 0.83, -2.59], "O171": [-0.17, 3.6, -1.69], "Ge10": [-0.8, 3.64, 2.18], "Ge11": [-3.67, 0.84, 2.13], "Ge123": [1.57, 3.76, -1.56], "O178": [-3.86, 0.6, -2.29], "O168": [-3.58, -2.04, -1.94], "H101": [-4.08, -2.13, 0.47], "O161": [-0.71, -4.71, 0.32], "O154": [1.91, 4.36, 0.03], "Ge19": [-2.35, 2.34, 3.61], "Ge17": [-2.32, -3.35, 3.67]}, "top, those over 0.1 Å from the start": {"H194": [0.0, 0.0, 0.0], "Ge4": [0.22, 1.74, 0.49], "Ge3": [-1.72, -0.09, 0.67], "Ge15": [1.83, 0.9, 2.26]}, "end, those over 0.1 Å from the start": {"H194": [-0.06, -0.84, -0.39], "Ge4": [0.26, 1.96, 0.62], "Ge3": [-1.24, -0.11, 0.34], "O184": [1.28, -2.86, -0.36], "Ge15": [1.83, 0.93, 2.28], "O163": [-1.29, -0.58, -2.98]}}, "run_times": ["r²SCAN relaxation in our DFT code (193 atoms): 119 s on 16 vCPUs (AMD EPYC).", "r²SCAN single point with a search for lower states in our DFT code, 4 runs (193 atoms): 159 to 502 s each on 16 vCPUs (AMD EPYC, Intel Xeon).", "sketches of the reaction's routes from a model of springs: 3 s on 2 vCPUs (Intel Xeon).", "searches for saddles and their ends with a learned potential, and not DFT (193 atoms): 31 s on one shared H100.", "r²SCAN single point in our DFT code, 3 runs (193 atoms): 117 to 376 s each on 16 vCPUs (AMD EPYC, Intel Xeon).", "r²SCAN relaxation of a reaction's end in our DFT code, 6 runs (193 atoms): 261 to 658 s each on 16 vCPUs (AMD EPYC, AMD EPYC 9755, Intel Xeon 6975P-C, Intel Xeon Platinum 8488C).", "r²SCAN elastic band in our DFT code (193 atoms): 2,493 s on 32 vCPUs (Intel Xeon).", "HSE06 relaxation in our DFT code (193 atoms): 317 s on 32 vCPUs (AMD EPYC).", "HSE06 single point with a search for lower states in our DFT code (193 atoms): 48 s on one H200.", "HSE06 relaxation of a reaction's end in our DFT code, 2 runs (193 atoms): 524 to 613 s each on 32 vCPUs (AMD EPYC).", "HSE06 elastic band in our DFT code (193 atoms): 271 s on one H100.", "HSE06 single point with a search for lower states in our DFT code, 3 runs (193 atoms): 47 to 53 s each on one H100.", "HISS single point with a search for lower states in our DFT code, 3 runs (193 atoms): 58 to 66 s each on one H100.", "HISS single point with a search for lower states in our DFT code (193 atoms): 60 s on one H200.", "r²SCAN displacements of hydrogen in our DFT code, 3 runs (193 atoms): 410 to 926 s each on 16 vCPUs (AMD EPYC, Intel Xeon)."]}